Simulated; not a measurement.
{"formula": "LaTe3", "space_group": "Cmcm", "property": "sound speeds, the Debye temperature, and rough estimates of the thermal conductivity", "method": {"name": "Christoffel's equation for sound, starting from the crystal as relaxed in LDA", "program": "dft", "run_in": "LDA", "by_quantity": ["Debye temperature, longitudinal speed of sound, transverse speed of sound: LDA, from the elastic constants"], "in_general": "The elastic constants, from strained cells in the ground state's own method, give the speeds and the Debye temperature. Cahill's model gives the conductivity of a glass, and Slack's formula a rough one for the crystal, with no scattering calculated and the anharmonicity guessed from Poisson's ratio. In our test on 51 measured crystals, with r²SCAN's elastic constants, Slack's was typically off by a factor of 2.6, either way. The ground state's own program gives the stresses. Our own scripts fit the elastic constants to them, and apply the published formulas.", "caveats": ["LDA has no long-range dispersion forces, so any speed that rests on contacts between neutral layers, chains or molecules is unsure."]}, "notes": ["LDA has no long-range dispersion forces, so any speed that rests on contacts between neutral layers, chains or molecules is unsure."], "caution": "Some of these results are doubtful; see the notes after them.", "values": {"longitudinal_sound_speed_of_a_polycrystal_in_km/s": 3.26, "shear_sound_speed_of_a_polycrystal_in_km/s": 1.84, "Debye_mean_of_the_sound_speeds_in_km/s": 1.93, "highest_sound_speed_in_any_direction_in_km/s": 4.48, "lowest_sound_speed_in_any_direction_in_km/s": 1.41, "acoustic_impedance_of_a_polycrystal_in_MRayl": 23.2, "Debye_temperature_from_the_elastic_constants_in_K": 184, "least_lattice_thermal_conductivity_at_300_K_by_Cahill's_model_in_W/(m_K)": 0.38, "lattice_thermal_conductivity_at_300_K_by_Slack's_formula_in_W/(m_K)": null}, "structure": {"cell": {"a": 4.332, "b": 25.921, "c": 4.342}, "sites": [["La", "4c", 0, 0.169, 0.25], ["Te", "4c", 0, 0.296, 0.25], ["Te", "4c", 0, 0.5702, 0.25], ["Te", "4c", 0, 0.9299, 0.25]], "relaxed_in": "LDA", "starting_structure": "a calculated one from the Materials Project"}, "notes_on_the_results": {"notes": ["Sound, from the elastic constants by the DFT code's LDA: in a polycrystal 3.26 km/s lengthwise and 1.84 in shear, from a bulk modulus of 43.4 GPa, a shear modulus of 24.0 GPa and a density of 7.11 g/cm³. Its acoustic impedance is 23.2 MRayl.", "The three waves' speeds in km/s are 3.81, 2.87 and 1.41 along a; 2.60, 1.41 and 1.41 along b; 3.82, 2.87 and 1.41 along c. Over all directions they range from 1.41 to 4.48.", "Debye temperature: 184 K, from a mean speed of 1.93 km/s, which is over the single crystal's directions and weights the slowest waves most.", "Cahill's model gives 0.38 W/(m K) at 300 K for the conductivity that its lattice would have as a glass, which is roughly the least that it could have.", "In LDA it is a metal, whose electrons carry and scatter heat, so Slack's estimate is left out.", "A strain moves atoms by up to 0.09 Å, so a constant may depend on the strain's size."]}, "run_times": {"this_calculation": ["LDA relaxation in a fixed cell for the elastic constants, 7 runs (8 atoms, 16×16×16 k-mesh): from 2.0 min (3 steps) to 5.8 min (6 steps) on 16 vCPUs, summing to 31 min.", "LDA single point for the elastic constants (8 atoms, 16×16×16 k-mesh): 27 s on 16 vCPUs (AMD EPYC).", "Together these used 8.4 vCPU-hours."]}}